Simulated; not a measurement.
{"formula": "Ni4PdPt", "space_group": "F-43m", "property": "relaxed structure and formation energy", "method": {"name": "r²SCAN", "program": "dft", "known_error": "On magnetic metals in our tests, it missed measured formation enthalpies by 0.08 eV per atom and volumes by 2% on average. Its competing phases and elements may have used any of our builds. Put on one zero, their energies agreed within 0.13 meV per atom in nine of ten, but about one magnetic run in fifty ended in another state."}, "notes": ["A learned potential took the relaxation's first steps, and DFT finished it. No distortion of lower symmetry was looked for, except any that an order of spins or orbitals brings, so the crystal may be unstable against one.", "The values with spin–orbit coupling rest on a further run, with no atom moved and the spins started along c. All the others leave it out.", "The hull is built from a list of measured and predicted phases of these elements, in the same method. Most of those were relaxed by a learned potential and then loosely by DFT, which in a few left the potential's cell as it was.", "In our tests the cohesive energies of 22 transition metals missed by 0.4 eV per atom on average, and a compound carries its elements' errors in proportion.", "The states at the Fermi level are averaged over about 0.1 eV.", "The formation energy is relative to ferromagnetic fcc Ni, fcc Pd (ferromagnetic in r²SCAN, unlike the real metal; the moments lower that metal by about 10 meV per Pd atom) and fcc Pt.", "Our list of phases has no other structure of this formula, so none was compared.", "r²SCAN can give a metal moments that are too large, or that the real one lacks, and can choose the wrong order."], "values": {"formation_energy_eV_per_atom": 0.036, "energy_above_hull_meV_per_atom": 101, "cohesive_energy_eV_per_atom": 4.7, "band_gap_eV": 0.0, "states_at_fermi_level_per_eV_per_atom": 1.51, "unenhanced_sommerfeld_coefficient_mJ_per_K2_per_mol_of_atoms": 3.56, "density_g_per_cm3": 12.28, "volume_Å3_per_atom": 12.08, "magnetic_order": "ferromagnetic", "kind_of_order_is_decided_in_this_method": true, "net_moment_μB_per_formula_unit": 3.29, "formation_energy_with_spin_orbit_eV_per_atom": 0.036, "band_gap_with_spin_orbit_eV": 0.0, "states_at_fermi_level_with_spin_orbit_per_eV_per_atom": 1.4, "dimensions_of_bonding": 3, "is_polar": false, "nearest_neighbours_Å": {"Ni–Ni": 2.34, "Ni–Pd": 2.74, "Ni–Pt": 2.74}, "neighbours": {"Ni": "6 Ni at 2.34 Å, 3 Pt at 2.74 Å and 3 Pd at 2.74 Å [icosahedron]", "Pd": "12 Ni at 2.74 Å and 4 Pt at 2.87 Å", "Pt": "12 Ni at 2.74 Å and 4 Pd at 2.87 Å"}, "lowest_mixture_of_other_formulas": [{"formula": "Ni3Pt", "space_group": "Pm-3m", "share_of_atoms": 0.667, "formation_energy_eV_per_atom": -0.09, "structure_is_from": "the Materials Project"}, {"formula": "NiPd3", "space_group": "P4/mmm", "share_of_atoms": 0.222, "formation_energy_eV_per_atom": -0.023, "structure_is_by_analogy": true}, {"formula": "Ni", "share_of_atoms": 0.111}], "energy_above_that_mixture_meV_per_atom": 101}, "structure": {"cell": {"a": 6.619}, "sites": [["Ni", "16e", 0.6248, 0.6248, 0.6248], ["Pd", "4a", 0, 0, 0], ["Pt", "4c", 0.25, 0.25, 0.25]], "relaxed_in": "r²SCAN", "before_relaxation": {"source": "a calculated one from the Alexandria database", "space_group": "F-43m", "cell": {"a": 6.692}, "sites": [["Ni", "16e", 0.6249, 0.6249, 0.6249], ["Pd", "4a", 0, 0, 0], ["Pt", "4c", 0.25, 0.25, 0.25]]}}, "run_times": {"relaxation_and_ground_state": ["The learned potential PET-OMat, first guess at the structure, which DFT may not use (6 atoms): 9 s on 4 vCPUs (AMD EPYC).", "r²SCAN single point, 11 runs: from 8 s (6 atoms, 432 k-points, light settings) to 83 s (12 atoms, 216 k-points, spin-polarised, light settings) on 4 vCPUs (Intel Xeon), summing to 6.5 min.", "r²SCAN single point, 2 runs (12 atoms, spin-polarised): 23 s (784 k-points) and 54 s (640 k-points) on 16 vCPUs (Intel Xeon).", "r²SCAN relaxation (6 atoms, 8×8×8 k-mesh, spin-polarised, 5 steps): 29 s on 4 vCPUs (Intel Xeon).", "r²SCAN relaxation, 3 runs (12 atoms, spin-polarised): from 34 s (256 k-points, 6 steps) to 2.6 min (784 k-points, 11 steps) on 16 vCPUs (Intel Xeon), summing to 3.9 min.", "r²SCAN single point with band energies (6 atoms, 11×11×11 k-mesh, bands at 108 k-points, spin-polarised): 50 s on 4 vCPUs (Intel Xeon).", "r²SCAN single point with density of states (6 atoms, 6×6×6 k-mesh, 12×12×12 k-mesh for the density of states, spin-polarised): 13 s on 4 vCPUs (Intel Xeon).", "r²SCAN+SOC single point with density of states (6 atoms, 6×6×6 k-mesh, 12×12×12 k-mesh for the density of states): 31 s on 16 vCPUs (Intel Xeon).", "Together these used 2.1 vCPU-hours."]}}